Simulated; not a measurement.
{"formula": "C2H5O3Re", "space_group": "P2_1/c", "property": "relaxed structure and formation energy", "method": {"name": "r²SCAN+rVV10", "program": "dft", "known_error": "On molecular and organic crystals with hydrogen in our tests, none with a Hubbard U, it put 14 formation energies 0.1 eV per atom below their measured enthalpies, and made volumes 5% too small, on average. Its competing phases and elements may have used any of our builds. Put on one zero, their energies agreed within 0.13 meV per atom in nine of ten, but about one magnetic run in fifty ended in another state."}, "notes": ["A learned potential took the relaxation's first steps, and DFT finished it. No distortion of lower symmetry was looked for, except any that an order of spins or orbitals brings, so the crystal may be unstable against one.", "The values with spin–orbit coupling rest on a further run, with no atom moved. All the others leave it out.", "The hull is built from a list of measured and predicted phases of these elements, in the same method. Most of those were relaxed by a learned potential and then loosely by DFT, which in a few left the potential's cell as it was.", "In our tests the cohesive energies of 22 transition metals missed by 0.4 eV per atom on average, and a compound carries its elements' errors in proportion.", "The formation energy leaves out zero-point energy, which matters with so much hydrogen.", "The cohesive energy is relative to free atoms, and not to free molecules.", "An organic compound can lie far above the hull and still keep, since its bonds change only over high barriers.", "The groups are judged by their atoms' distances, and leave out bonds to metals.", "A label such as H1 counts that element's sites, in the structure's order.", "The formation energy is relative to hcp Re, H₂ molecules, graphite and O₂ molecules.", "Our list of phases has no other structure of this formula, so none was compared.", "In a crystal of molecules, the gap in r²SCAN+rVV10 was typically 35 to 45% narrower than by G₀W₀ in our tests."], "structure": {"cell": {"a": 6.302, "b": 4.914, "c": 15.461, "beta": 106.46}, "sites": [["Re", "4e", 0.1876, 0.1959, 0.1869], ["H", "4e", 0.091, 0.239, 0.477], ["H", "4e", 0.273, -0.0204, 0.0046], ["H", "4e", 0.3527, 0.221, 0.4594], ["H", "4e", 0.3612, 0.5391, 0.1015], ["H", "4e", 0.4664, 0.7515, 0.8697], ["C", "4e", 0.2636, 0.2013, 0.0053], ["C", "4e", 0.3629, 0.1836, 0.5998], ["O", "4e", 0.0723, 0.6764, 0.8566], ["O", "4e", 0.1902, 0.6508, 0.6824], ["O", "4e", 0.3204, 0.1798, 0.791]], "relaxed_in": "r²SCAN+rVV10", "before_relaxation": {"source": "a measured one from the Crystallography Open Database", "space_group": "P2_1/c", "cell": {"a": 6.421, "b": 5.111, "c": 15.571, "beta": 106.09}, "sites": [["Re", "4e", 0.1859, 0.1876, 0.1871], ["H", "4e", 0.1168, 0.2362, 0.4848], ["H", "4e", 0.275, 0.009, 0.0115], ["H", "4e", 0.357, 0.2333, 0.4681], ["H", "4e", 0.361, 0.5119, 0.0982], ["H", "4e", 0.4808, 0.7429, 0.875], ["C", "4e", 0.27, 0.205, 0.009], ["C", "4e", 0.366, 0.184, 0.601], ["O", "4e", 0.067, 0.686, 0.8577], ["O", "4e", 0.1921, 0.645, 0.681], ["O", "4e", 0.3123, 0.192, 0.7879]]}}, "values": {"formation_energy_eV_per_atom": -0.64, "energy_above_hull_meV_per_atom": 213, "cohesive_energy_eV_per_atom": 4.61, "band_gap_eV": 4.02, "gap_is_direct": false, "least_direct_gap_eV": 4.06, "density_g_per_cm3": 3.81, "volume_Å3_per_atom": 10.44, "magnetic_order": "none", "formation_energy_with_spin_orbit_eV_per_atom": -0.634, "band_gap_with_spin_orbit_eV": 3.97, "least_direct_gap_with_spin_orbit_eV": 3.99, "covalent_groups_of_non_metals_per_formula_unit": {"C2H5": 1}, "dimensions_of_bonding": 0, "is_polar": false, "nearest_neighbours_Å": {"H–C": 1.09, "Re–O": 1.7}, "neighbours": {"Re": "3 O (2 at 1.70 and 1 at 1.71 Å) and 1 C at 2.06 Å [ReO₃C tetrahedron, angles 104 to 114°]", "H1, H2, H3, H4 and H5": "1 C at 1.09 to 1.10 Å", "C1": "3 H at 1.09 Å and 1 C at 1.53 Å", "C2": "2 H at 1.09 and 1.10 Å (108° apart), 1 C at 1.53 Å and 1 Re at 2.06 Å (C–C–Re 112°)", "O1, O2 and O3": "1 Re at 1.70 to 1.71 Å"}, "lowest_mixture_of_other_formulas": [{"formula": "H2O", "space_group": "R-3", "share_of_atoms": 0.682, "formation_energy_eV_per_atom": -1.067, "structure_is_from": "the Materials Project"}, {"formula": "C", "share_of_atoms": 0.148}, {"formula": "Re2C", "space_group": "P6_3/mmc", "share_of_atoms": 0.102, "formation_energy_eV_per_atom": -0.104, "structure_is_from": "the Materials Project"}, {"formula": "ReO2", "space_group": "Pbcn", "share_of_atoms": 0.068, "formation_energy_eV_per_atom": -1.69, "structure_is_from": "the Materials Project"}], "energy_above_that_mixture_meV_per_atom": 213}, "measured": ["Measured at 150 K: a = 6.421 Å, b = 5.111 Å, c = 15.571 Å and β = 106.09° (Downs et al., Journal of the Chemical Society Dalton Transactions, 2002; COD 7011806). The relaxed volume is 6.5% smaller. In the measured cell, the relaxed fractional coordinates put every atom but H within 0.09 Å of its measured place, and every H within 0.19 Å. A measured place of H is often rough, above all where it was found with X-rays, which hardly see H and put it too near the atom that it is bonded to.", "Measured: volume 11.16 Å³/atom (150 K, diffraction)."], "notes_on_the_results": {"notes": ["Its volume ends 6% smaller than in the measured structure from which it began. The calculation leaves out thermal and zero-point expansion.", "The strongest bonds, judged by their lengths, form separate ReH₅C₂O₃ groups, and the shortest contact between those is H–O at 2.41 Å. Between atoms other than H it is O–O at 2.99 Å.", "The relaxed crystal is itself among the listed phases, and the Materials Project or the COD lists a sample in its space group.", "No moments survive from a start with parallel spins.", "The band gap is indirect, from Γ to a point near k = (0, 0.44, 0). The least direct gap lies at Γ. Here k is in the reciprocal axes of the conventional cell."]}, "run_times": {"relaxation_and_ground_state": ["The learned potential PET-MAD, first guess at the structure, which DFT may not use (44 atoms): 21 s on 4 vCPUs (AMD EPYC).", "r²SCAN+rVV10 single point, 2 runs (44 atoms): 9 s (18 k-points) and 16 s (24 k-points, spin-polarised) on 16 vCPUs.", "r²SCAN+rVV10 relaxation, 2 runs (44 atoms): 16 s (80 k-points, 2 steps) and 24 s (24 k-points, 13 steps) on 16 vCPUs (AMD EPYC).", "r²SCAN+rVV10 single point with band energies, 3 runs (44 atoms, 24 k-points): from 7 s (bands at 9 k-points) to 12 s (bands at 55 k-points) on 16 vCPUs, summing to 28 s.", "r²SCAN+rVV10+SOC single point with band energies (44 atoms, 18 k-points, bands at 14 k-points): 21 s on 16 vCPUs (AMD EPYC).", "Together these used 32 vCPU-minutes."]}}